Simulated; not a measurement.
{"formula": "OsGe2", "space_group": "C2/m", "property": "relaxed structure and ground state", "method": {"name": "MS2", "program": "VASP 6.6.1", "in_general": "The crystal is relaxed with density functional theory in VASP, a plane-wave PAW code, using MS2, a meta-GGA functional, with spin. DFT starts from a learned potential's guess (PET-MAD or PET-OMat) where that lies near the starting structure, and from the starting structure too where the guess goes far. A few collinear magnetic orders are tried wherever a moment survives, and the relaxation keeps the starting symmetry unless such an order lowers it. All this is at 0 K, for perfectly ordered crystals, without zero-point energy, spin–orbit coupling, a Hubbard U or long-range dispersion forces. VASP gives the energies, forces and stresses, and our own optimiser moves the atoms and the cell, with the stress corrected for the finite cutoff. In our tests, runs on one structure settled in states up to 0.17 eV per atom apart, and volumes were up to 8% too small."}, "values": {"volume_Å3_per_atom": 15.32, "density_g_per_cm3": 12.12, "formation_energy_eV_per_atom": -0.127, "band_gap_eV": 0.0, "magnetic_order": "none"}, "structure": {"cell": {"a": 8.963, "b": 3.074, "c": 7.641, "beta": 119.15}, "sites": [["Os", "4i", 0.1537, 0, 0.2002], ["Ge", "4i", 0.1434, 0, 0.532], ["Ge", "4i", 0.3987, 0, 0.1123]], "relaxed_in": "MS2", "starting_structure": "a calculated one from the Materials Project", "before_relaxation": {"space_group": "C2/m", "cell": {"a": 9.001, "b": 3.114, "c": 7.716, "beta": 119.21}, "sites": [["Os", "4i", 0.1547, 0, 0.2014], ["Ge", "4i", 0.1439, 0, 0.532], ["Ge", "4i", 0.3987, 0, 0.1086]]}}, "notes_on_the_results": {"notes": ["Relaxed OsGe₂: space group C2/m, 6 atoms in the primitive cell, 15.32 Å³ per atom, 12.12 g/cm³", "Neighbours: Os has 8 Ge at 2.50 to 2.68 Å and 3 Os (1 at 2.96 and 2 at 3.07 Å). Ge1 has 3 Ge (1 at 2.37 and 2 at 2.68 Å) and 3 Os (2 at 2.50 and 1 at 2.58 Å). Ge2 has 5 Os (2 at 2.56, 1 at 2.59 and 2 at 2.68 Å) and 2 Ge at 2.82 Å.", "Formation energy: −0.127 eV per atom, from hcp Os (space group P6_3/mmc) and Ge (space group Fd-3m).", "Magnetism: no moments. No lower state came from starting with parallel spins.", "Band gap (MS2): none, as the valence and conduction bands overlap, by at least 0.20 eV. The density of states at the Fermi level, averaged over about 0.1 eV, is 0.13 per eV per atom."]}, "run_times": {"this_calculation": ["VASP, MS2 single point, 3 runs (6 atoms, light settings): from 2.5 min (48 k-points, spin-polarised) to 12 min (240 k-points, spin-polarised) on 4 vCPUs (AMD EPYC), summing to 18 min.", "VASP, MS2 single point (6 atoms, 525 k-points): 2.3 min on 16 vCPUs (Intel Xeon).", "The learned potential PET-OMat, finite-difference Hessian to precondition DFT's relaxation, 2 runs (6 atoms): 9 to 10 s each on 4 vCPUs.", "VASP, MS2 relaxation, 2 runs (6 atoms): 3.8 min (108 k-points, 4 steps) and 4.8 min (240 k-points, 3 steps) on 16 vCPUs (AMD EPYC).", "VASP, MS2 single point with band energies (6 atoms, 525 k-points, bands at 1,503 k-points): 28 min on 16 vCPUs (AMD EPYC).", "Together these used 11 vCPU-hours."]}}